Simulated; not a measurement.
{"formula": "MgIn2Sn", "space_group": "P4mm", "property": "relaxed structure and formation energy", "method": {"name": "r²SCAN", "program": "dft", "known_error": "On alloys and other crystals with few anions or none in our tests, it missed measured formation enthalpies by 0.05 eV per atom and volumes by 1.5% on average. Its competing phases and elements may have used any of our builds. Put on one zero, their energies agreed within 0.13 meV per atom in nine of ten, but about one magnetic run in fifty ended in another state."}, "notes": ["A learned potential took the relaxation's first steps, and DFT finished it. No distortion of lower symmetry was looked for, except any that an order of spins or orbitals brings, so the crystal may be unstable against one.", "The values with spin–orbit coupling rest on a further run, with no atom moved. All the others leave it out.", "The hull is built from a list of measured and predicted phases of these elements, in the same method. Most of those were relaxed by a learned potential and then loosely by DFT, which in a few left the potential's cell as it was.", "The states at the Fermi level are averaged over about 0.1 eV.", "A label such as In1 counts that element's sites, in the structure's order.", "The formation energy is relative to hcp Mg, tetragonal In and grey Sn.", "Our list of phases has no other structure of this formula, so none was compared.", "r²SCAN puts grey tin, the reference for Sn, about 0.1 eV per atom too far below white tin, the metal (against the real difference in Mehl et al., arXiv:2010.07168). So a metal's formation energy can be about 0.1 eV too high for each Sn atom, as our fit to measured intermetallics also finds, with a wide scatter. That changes its energy above the hull only where elemental Sn is a competing phase."], "structure": {"cell": {"a": 3.281, "c": 9.302}, "sites": [["Mg", "1a", 0, 0, 0], ["In", "1a", 0, 0, 0.5047], ["In", "1b", 0.5, 0.5, 0.7701], ["Sn", "1b", 0.5, 0.5, 0.2285]], "relaxed_in": "r²SCAN", "before_relaxation": {"source": "a calculated one from the Alexandria database", "space_group": "P4mm", "cell": {"a": 3.392, "c": 8.936}, "sites": [["Mg", "1a", 0, 0, 0], ["In", "1a", 0, 0, 0.4931], ["In", "1b", 0.5, 0.5, 0.7661], ["Sn", "1b", 0.5, 0.5, 0.2286]]}}, "values": {"formation_energy_eV_per_atom": -0.017, "energy_above_hull_meV_per_atom": 90, "cohesive_energy_eV_per_atom": 2.46, "band_gap_eV": 0.0, "states_at_fermi_level_per_eV_per_atom": 0.42, "unenhanced_sommerfeld_coefficient_mJ_per_K2_per_mol_of_atoms": 1.0, "density_g_per_cm3": 6.18, "volume_Å3_per_atom": 25.03, "magnetic_order": "none", "formation_energy_with_spin_orbit_eV_per_atom": -0.017, "band_gap_with_spin_orbit_eV": 0.0, "states_at_fermi_level_with_spin_orbit_per_eV_per_atom": 0.43, "dimensions_of_bonding": 3, "is_polar": true, "nearest_neighbours_Å": {"Mg–In": 3.15, "Mg–Sn": 3.15, "In–In": 3.28}, "neighbours": {"Mg": "4 Sn at 3.15 Å, 4 In at 3.15 Å and 4 Mg at 3.28 Å", "In1": "8 In (4 at 3.28 and 4 at 3.39 Å) and 4 Sn at 3.46 Å [cuboctahedron]", "In2": "4 Mg at 3.15 Å and 8 In (4 at 3.28 and 4 at 3.39 Å) [cuboctahedron]", "Sn": "4 Mg at 3.15 Å, 4 Sn at 3.28 Å and 4 In at 3.46 Å [cuboctahedron]"}, "lowest_mixture_of_other_formulas": [{"formula": "In", "space_group": "Cmce", "share_of_atoms": 0.5, "formation_energy_eV_per_atom": -0.019, "lies_below_the_elements_reference": true, "structure_is_by_analogy": true}, {"formula": "Mg2Sn", "space_group": "Fm-3m", "share_of_atoms": 0.375, "formation_energy_eV_per_atom": -0.26, "structure_is_from": "the Materials Project"}, {"formula": "Sn", "share_of_atoms": 0.125}], "energy_above_that_mixture_meV_per_atom": 90}, "notes_on_the_results": {"notes": ["The relaxed crystal is itself among the listed phases, one from Alexandria.", "No lower state came from starting with parallel or opposed spins."]}, "run_times": {"relaxation_and_ground_state": ["The learned potential PET-MAD, first guess at the structure, which DFT may not use (4 atoms): 10 s on 4 vCPUs (AMD EPYC).", "r²SCAN single point, 10 runs: from 6 s (4 atoms, 384 k-points, light settings) to 23 s (8 atoms, 200 k-points, spin-polarised, light settings) on 4 vCPUs (AMD EPYC), summing to 2.0 min.", "r²SCAN relaxation (4 atoms, 384 k-points, 7 steps): 22 s on 4 vCPUs (AMD EPYC).", "r²SCAN relaxation (4 atoms, 1,960 k-points, 5 steps): 13 s on 16 vCPUs (AMD EPYC).", "r²SCAN single point with band energies (4 atoms, 432 k-points, bands at 205 k-points): 14 s on 4 vCPUs (AMD EPYC).", "r²SCAN single point with density of states (4 atoms, 1,600 k-points): 21 s on 4 vCPUs (AMD EPYC).", "r²SCAN+SOC single point with density of states (4 atoms, 1,600 k-points): 18 s on 16 vCPUs (AMD EPYC).", "Together these used 21 vCPU-minutes."]}}